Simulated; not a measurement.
{"formula": "La8AgSn2", "space_group": "C2/m", "property": "plasma frequency and Fermi velocity", "method": {"name": "r²SCAN", "program": "The DFT code and BoltzTraP2 26.3.1", "known_error": "In our tests on 28 metals, its plasma frequencies missed the measured ones by 13% in the median and were mostly too high, most of all in the magnets Fe and FeSn, at 1.7 and 2.6 times the measured."}, "notes": ["BoltzTraP2 interpolated the bands from 9976 irreducible k-points. The sums over the Fermi surface are at 300 K, without spin–orbit coupling. The plasma frequency is Drude's, unscreened. All electrons are taken to have one mean free path λ, which isn't calculated. Correlations that make electrons heavier are left out."], "values": {"plasma_frequency_eV": 1.91, "rms_fermi_velocity_1e5_m_per_s": 2.08, "resistivity_times_mean_free_path_1e-16_ohm_m2": 30.8, "lowest_plasma_frequency_eV": 1.46, "highest_plasma_frequency_eV": 2.14, "resistivity_times_mean_free_path_along_best_axis_1e-16_ohm_m2": 25.7, "resistivity_times_mean_free_path_along_worst_axis_1e-16_ohm_m2": 45.7}, "structure": {"cell": {"a": 20.297, "b": 5.347, "c": 7.064, "beta": 106.61}, "sites": [["La", "4i", 0.0909, 0, 0.4692], ["La", "4i", 0.1552, 0, 0.9909], ["La", "4i", 0.2845, 0, 0.6934], ["La", "4i", 0.4866, 0, 0.2175], ["Ag", "2a", 0, 0, 0], ["Sn", "4i", 0.3235, 0, 0.2629]], "relaxed_in": "r²SCAN", "starting_structure": "a calculated one from the Alexandria database"}, "ground_state": {"method": "r²SCAN", "program": "dft", "energy_above_hull_meV_per_atom": 42, "magnetic_order": "none"}, "notes_on_the_results": {"notes": ["The plasma frequency is 2.14 eV along b, 2.06 at 3° from c and 1.46 at 3° from the normal to the bc plane, with a root mean square of 1.91. On their own k-mesh, these sums have 1.07 states per eV and atom at the Fermi level.", "The resistivity times λ is 25.7 × 10⁻¹⁶ Ω m² along b, 27.2 along c and 45.7 normal to the bc plane, with a harmonic mean of 30.8."]}, "run_times": {"this_property": ["r²SCAN single point with band energies, 17 runs (11 atoms, 120 k-points): from 19 s (bands at 64 k-points) to 2.5 min (bands at 1,728 k-points) on 16 vCPUs (AMD EPYC), summing to 20 min.", "BoltzTraP2, band interpolation and Boltzmann transport, 4 runs (11 atoms): from 3 s (8 bands, 64 irreducible k-points) to 8 s (10 bands, 1,214 irreducible k-points) on 4 vCPUs (AMD EPYC), summing to 18 s.", "BoltzTraP2, band interpolation and Boltzmann transport, 2 runs (11 atoms, 10 bands): 26 s (3,455 irreducible k-points) and 5.2 min (9,976 irreducible k-points) on 32 vCPUs (AMD EPYC).", "Together these used 8.3 vCPU-hours."]}}